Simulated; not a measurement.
{"series": "CO2* → CO* + O* on Ir(211)", "what_changes": "the layer that covers the face", "about": "These values are gathered from the members' own records, and the series may have further members that aren't given here. A pair of members is compared in the methods that have both. The methods disagree on it if two put it in opposite orders, each by more than any stated margin, and it's otherwise too close to tell if one is within that margin. Signs are counted likewise. A percentage is null where the mean size is within the margin. Agreement between methods doesn't show that they're right.", "quantities": [{"quantity": "the top above the free molecule, in eV", "methods_and_checks": ["Plane-wave PAW DFT. rev-vdW-DF2 made the structures and vibrations, from starts that learned potentials proposed, and r²SCAN+rVV10, optB88-vdW and RPBE are single points on those structures. optB88-vdW is close kin to rev-vdW-DF2, so their agreement shows little. RPBE has no dispersion, so it binds large fragments too weakly, to the slab and to each other. A star marks what is adsorbed. Energies are electronic, with no zero-point energy unless they say so. PET-MAD ran with D3 dispersion. A covered cell keeps its whole layer, and no barrier to getting through that is counted. Against 15 barriers of small molecules on Ru, Rh, Ir and NiAl, derived from measurements (three are those of functionals that match molecular beams, one of them RPBE), the mean absolute error was 0.41 eV (46% of the mean size) in rev-vdW-DF2, 0.50 (55%) in r²SCAN+rVV10, 0.35 (39%) in optB88-vdW and 0.16 (18%) in RPBE. On average rev-vdW-DF2 put the 7 from the gas 0.56 eV (77%) too low, the 5 splittings on the surface 0.29 eV (31%) too low and the 3 recombinations 0.28 eV (22%) too high. In rev-vdW-DF2, 29 differences between them of over 0.2 eV (0.87 on average) were 58% off, and 86% had the right sign. So rev-vdW-DF2 missed our pass mark (0.2 eV and 25%, with differences under 50% off and 85% right in sign). RPBE met it. Trends between faces are barely tested. No measured case had a halogen, a precursor or a large ligand, or was on Mo or a silicide. That check is of clean faces. Among spectators only two values were checked, water's binding among O on Ru and CO's barrier to burning among O on Rh (with 0.44 of a layer, against the measured 0.5), and the mean absolute error was 0.18 eV (20% of the mean size) in rev-vdW-DF2, 0.33 (37%) in r²SCAN+rVV10, 0.18 (21%) in optB88-vdW and 0.27 (30%) in RPBE. These are too few for a pass."], "members": [{"member": "none", "rev-vdW-DF2": -0.23, "r²SCAN+rVV10": -0.38, "optB88-vdW": -0.22, "RPBE": 0.48}, {"member": "O*, 6 in the cell, or 5.5 a nm²", "rev-vdW-DF2": 0.57, "r²SCAN+rVV10": 0.37, "optB88-vdW": 0.56, "RPBE": 1.51}, {"member": "CO*, 8 in the cell, or 7.3 a nm²", "note": "Its own record lists doubts.", "rev-vdW-DF2": 0.54, "r²SCAN+rVV10": 0.35, "optB88-vdW": 0.52, "RPBE": 1.62}, {"member": "CO*, 10 in the cell, or 9.1 a nm²", "rev-vdW-DF2": 0.89, "r²SCAN+rVV10": 0.66, "optB88-vdW": 0.87, "RPBE": 2.18}, {"member": "O*, 10 in the cell, or 9.1 a nm²", "note": "Its own record lists doubts. ", "r²SCAN+rVV10": 0.57, "optB88-vdW": 1.0, "RPBE": 2.25}]}]}